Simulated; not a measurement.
{"formula": "Ti6CoP2", "space_group": "P-62m", "property": "magnetic moments under pressure", "method": {"name": "r²SCAN, from cells of slightly less and more volume with the shape and atoms relaxed, at 0 K", "program": "dft", "known_error": "In our tests of r²SCAN on three strongly magnetic metals, the net moment's fall with pressure was within 12% of the measured one in two of them, but three times too small in YFe₂, and in 29 crystals whose d ln m/d ln V was 1 or more, another meta-GGA found no magnetic order in half, and typically differed by a factor of two in the rest."}, "notes": ["The remaining notes are on the crystal's structure and ground state.", "r²SCAN puts the magnetic metals Cr, Fe and Co too low in energy beside many of their compounds, so one that has been made can seem unstable, most of all where that element is among its competing phases."], "caution": "The crystal's structure or ground state is in some doubt; see the notes after the results.", "values": {"log_moment_slope_with_log_volume": 8.48, "hydrostatic_bulk_modulus_GPa": 155}, "structure": {"cell": {"a": 6.814, "c": 3.281}, "sites": [["Ti", "3f", 0.4144, 0, 0], ["Ti", "3g", 0.7466, 0, 0.5], ["Co", "1a", 0, 0, 0], ["P", "2d", "1/3", "2/3", 0.5]], "relaxed_in": "r²SCAN", "starting_structure": "a calculated one from the Open Quantum Materials Database"}, "ground_state": {"method": "r²SCAN", "program": "dft", "energy_above_hull_meV_per_atom": 51, "magnetic_order": "antiferromagnetic"}, "notes_on_the_results": {"notes": ["With 2% less and more volume (steps of 0.02 in ln V), and the shape and atoms relaxed, in the same magnetic order, the pressure changes by +3.22 and −2.96 GPa, which is a bulk modulus of 155 GPa. Each 1% of volume changes a by 0.28% and c by 0.45%.", "The integral of the spin density's size, which is 0.18 μB per atom, changes by −17.84% when squeezed and by +16.07% when stretched, so d ln m/d ln V is 8.48.", "The remaining notes are on the crystal's structure and ground state.", "DFT often gives a metal weak moments that the real one lacks, so this one's may not be real."]}, "run_times": {"this_property": ["r²SCAN relaxation in a fixed cell, 8 runs (18 atoms, 360 k-points, spin-polarised): from 47 s (1 step) to 4.1 min (4 steps) on 16 vCPUs, summing to 16 min."]}}